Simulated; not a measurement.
{"formula": "GeB3", "space_group": "Imma", "property": "electronic permittivity and Born charges", "method": {"name": "HSE06 perturbation theory, with the ions held, on the structure from r²SCAN", "program": "dft", "known_error": "In our tests of HSE06 on 19 crystals without moments, the electronic permittivity was typically 2% from the measured one, and at worst 35% too low."}, "notes": ["Those differ slightly, which adds to the error of any difference between the runs, and can by itself fail a check.", "The indices and the reflectance, at normal incidence, hold well below the gap and above the vibrations, and the polarisability is by Clausius and Mossotti's relation. A single permittivity is a mean over directions, and the single index and the reflectance follow from the mean electronic permittivity. The principal indices are listed lowest first, and the birefringence is their spread.", "Tensors have x along a and y in the plane of a and b, and a Born tensor is that of the atom at its site's listed position, with a row for each direction of the field. An element's sites are numbered in the structure's order.", "The structure's stability wasn't tested in HSE06.", "The remaining notes are on the crystal's structure and ground state.", "The gap in r²SCAN is typically 20 to 30% too narrow, by our tests."], "structure": {"cell": {"a": 8.471, "b": 12.801, "c": 6.273}, "sites": [["Ge", "8h", 0, 0.1521, 0.0037], ["Ge", "8i", 0.2262, 0.25, 0.5595], ["B", "8h", 0, 0.0673, 0.7254], ["B", "8h", 0, 0.072, 0.2803], ["B", "16j", 0.1086, 0.1099, 0.5031], ["B", "16j", 0.1749, 0.0015, 0.3449]], "relaxed_in": "r²SCAN", "starting_structure": "a guess, made by putting other elements into another crystal's structure, and relaxing or resizing it with learned potentials"}, "values": {"electronic_permittivity": 9.76, "refractive_index": 3.12, "principal_refractive_indices": [2.888, 3.171, 3.3], "birefringence": 0.412, "reflectance_below_the_gap": 0.265, "electronic_polarisability_Å3_per_formula_unit": 7.56, "electronic_permittivity_tensor": [[10.9, 0, 0], [0, 10.1, 0], [0, 0, 8.34]], "born_charges_e": [{"site": "Ge1", "mean": 1.5, "tensor": [[1.87, 0, 0], [0, 1.81, -0.4], [0, -0.53, 0.84]]}, {"site": "Ge2", "mean": 0.29, "tensor": [[0.64, 0, -0.66], [0, -0.51, 0], [0, 0, 0.74]]}, {"site": "B1", "mean": -0.64, "tensor": [[-1.02, 0, 0], [0, -0.6, 0.69], [0, 0.23, -0.3]]}, {"site": "B2", "mean": -0.45, "tensor": [[-0.93, 0, 0], [0, -0.47, -0.65], [0, -0.41, 0.04]]}, {"site": "B3", "mean": -0.18, "tensor": [[-0.29, 1.47, 0.27], [0.08, 0.3, 0.23], [0.03, 0.17, -0.55]]}, {"site": "B4", "mean": -0.17, "tensor": [[0.01, -0.09, -0.42], [0.05, -0.41, 0.02], [-0.22, 0.05, -0.11]]}]}, "ground_state": {"method": "r²SCAN", "program": "dft", "energy_above_hull_meV_per_atom": 0, "magnetic_order": "none"}, "notes_on_the_results": {"notes": ["The field's first k-mesh was too coarse, so HSE06's response is from a finer one."]}, "run_times": {"this_property": ["HSE06 single point (32 atoms, 16 k-points): 29 s on 16 vCPUs (Intel Xeon).", "HSE06 DFPT permittivity and Born charges with their ground state (32 atoms, 16 k-points): 22 min on 16 vCPUs (Intel Xeon).", "r²SCAN DFPT permittivity and Born charges with their ground state (32 atoms, 16 k-points): 1.9 min on 16 vCPUs (Intel Xeon).", "r²SCAN DFPT permittivity and Born charges with their ground state (32 atoms, 72 k-points, further k-points of its own for the field's response): 41 s on 16 vCPUs (AMD EPYC).", "HSE06 DFPT permittivity and Born charges with their ground state (32 atoms, 75 k-points, further k-points of its own for the field's response): 3.7 min on 32 vCPUs (Intel Xeon).", "Together these used 8.6 vCPU-hours."]}}